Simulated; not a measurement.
{"formula": "CsNbO3", "space_group": "P2_1/c", "property": "electronic permittivity and Born charges", "method": {"name": "HSE06 perturbation theory, with the ions held, on the structure from r²SCAN", "program": "dft", "known_error": "In our tests of HSE06 on 19 crystals without moments, the electronic permittivity was typically 2% from the measured one, and at worst 35% too low."}, "notes": ["The indices and the reflectance, at normal incidence, hold well below the gap and above the vibrations, and the polarisability is by Clausius and Mossotti's relation. A single permittivity is a mean over directions, and the single index and the reflectance follow from the mean electronic permittivity. The principal indices are listed lowest first, and the birefringence is their spread.", "Tensors have x along a and y in the plane of a and b, and a Born tensor is that of the atom at its site's listed position, with a row for each direction of the field. An element's sites are numbered in the structure's order.", "The structure's stability wasn't tested in HSE06.", "The remaining notes are on the crystal's structure and ground state.", "In a wide-gap oxide of Ti, V, Nb, Ta, Mo or W, the gap in r²SCAN is typically 0 to 15% below the measured edge of absorption, by our tests."], "values": {"electronic_permittivity": 3.25, "refractive_index": 1.8, "principal_refractive_indices": [1.759, 1.773, 1.877], "birefringence": 0.118, "reflectance_below_the_gap": 0.082, "electronic_polarisability_Å3_per_formula_unit": 9.72, "electronic_permittivity_tensor": [[3.51, 0, 0.07], [0, 3.14, 0], [0.07, 0, 3.11]], "born_charges_e": [{"site": "Cs1", "mean": 1.45, "tensor": [[1.25, 0.04, 0], [0.11, 1.82, 0.63], [0.04, 0.52, 1.28]]}, {"site": "Cs2", "mean": 1.47, "tensor": [[1.31, 0.1, -0.03], [0.13, 1.34, 0.05], [0.01, 0.04, 1.76]]}, {"site": "Nb1", "mean": 5.08, "tensor": [[6.56, 0.87, -0.17], [-0.16, 4.38, -0.01], [0.41, -0.12, 4.31]]}, {"site": "Nb2", "mean": 5.1, "tensor": [[6.53, -0.32, 0.89], [0.39, 4.36, -0.11], [0.02, 0.18, 4.4]]}, {"site": "O1", "mean": -1.96, "tensor": [[-1.6, -0.15, -0.78], [-0.19, -1.36, -0.65], [-0.81, -0.84, -2.93]]}, {"site": "O2", "mean": -2.27, "tensor": [[-3.37, -0.97, 1.21], [-0.53, -1.79, -0.01], [0.95, -0.07, -1.65]]}, {"site": "O3", "mean": -2.32, "tensor": [[-3.4, -0.79, 0.98], [-0.56, -1.65, 0.38], [0.72, 0.42, -1.92]]}, {"site": "O4", "mean": -2.28, "tensor": [[-2.57, -0.96, -1.48], [-0.62, -1.93, -0.44], [-1.08, -0.47, -2.33]]}, {"site": "O5", "mean": -2.26, "tensor": [[-3.31, -1.4, -0.52], [-1.05, -1.66, -0.06], [-0.19, -0.05, -1.81]]}, {"site": "O6", "mean": -2.01, "tensor": [[-1.4, 0.79, -0.08], [0.76, -3.51, -0.13], [-0.07, 0.08, -1.12]]}]}, "structure": {"cell": {"a": 5.13, "b": 16.032, "c": 9.248, "beta": 93.16}, "sites": [["Cs", "4e", 0.0944, 0.2419, 0.2066], ["Cs", "4e", 0.3845, 0.6067, 0.0123], ["Nb", "4e", 0.0288, 0.5018, 0.3151], ["Nb", "4e", 0.4608, 0.6042, 0.5528], ["O", "4e", 0.108, 0.0442, 0.3504], ["O", "4e", 0.1712, 0.608, 0.6739], ["O", "4e", 0.2492, 0.0354, 0.0403], ["O", "4e", 0.2491, 0.5998, 0.3696], ["O", "4e", 0.3223, 0.0648, 0.766], ["O", "4e", 0.4392, 0.2109, 0.9563]], "relaxed_in": "r²SCAN", "starting_structure": "a measured one from the Crystallography Open Database"}, "ground_state": {"method": "r²SCAN", "program": "dft", "energy_above_hull_meV_per_atom": 0, "magnetic_order": "none"}, "run_times": {"this_property": ["HSE06 single point (40 atoms, 6 k-points): 19 s on 16 vCPUs (AMD EPYC).", "HSE06 DFPT permittivity and Born charges with their ground state (40 atoms, 6 k-points, further k-points of its own for the field's response): 85 s on 32 vCPUs (AMD EPYC).", "Together these used 50 vCPU-minutes."]}}